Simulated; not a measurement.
{"formula": "TlIn2NpI6", "space_group": "R3", "property": "Mössbauer parameters", "of": {"nucleus": "237Np"}, "method": {"name": "r²SCAN", "program": "dft", "known_error": "In our tests its isomer shifts missed 6 measured ones by 6 mm/s on average, of a range of 92."}, "notes": ["The parameters are for atoms at rest. They are calculated with harder PAW data than usual. Velocities are for the γ ray of 59.54 keV. They are calculated without the U, on the structure and in the magnetic order that r²SCAN+U gave. The coupling is eQVzz, for the ground level's tabulated quadrupole moment Q of +3886 mb (Stone, IAEA, INDC(NDS)-0833, 2021).", "The isomer shift is against NpAl₂, from the density at the nucleus by a straight line that is fitted to the measured shifts of 6 sites. So few sites, of which only one is in a metal, make the known error itself unsure. The one of Np(VI) was missed by 16 mm/s when it was left out of the fit. We haven't compared this nucleus's calculated couplings with measured ones.", "Spin–orbit coupling is left out, which can move the gradients at and beside Tl, In, Np and I. In our tests it moved some heavy elements' by next to nothing, and Bi's in Bi₂Se₃ by over half.", "The gradients are those of the magnetic state, whose order, uneven filling of the orbitals or slight distortion can give a site a gradient or an asymmetry that the structure's symmetry forbids.", "The remaining notes are on the crystal's structure and ground state.", "The ground state's moments on neptunium are the spins alone, without the orbital moments that spin–orbit coupling brings. The real moments on neptunium, and their order, may be quite different, or they may vanish.", "r²SCAN+U can choose the wrong magnetic order, or give one to a crystal that really has none."], "caution": "The crystal's structure or ground state is in some doubt; see the notes after the results.", "structure": {"cell": {"a": 8.63, "c": 22.371}, "sites": [["Tl", "3a", 0, 0, 0], ["In", "3a", 0, 0, 0.1956], ["In", "3a", 0, 0, 0.7069], ["Np", "3a", 0, 0, 0.5096], ["I", "9b", -0.0004, 0.7159, 0.5989], ["I", "9b", 0.0561, 0.3438, 0.0999]], "relaxed_in": "r²SCAN+U (U = 1 eV on Np)", "starting_structure": "a calculated one from the Alexandria database"}, "values": {"sites": {"Np": {"isomer_shift_mm_per_s": 28, "quadrupole_coupling_mm_per_s": null}}}, "ground_state": {"method": "r²SCAN+U", "program": "dft", "energy_above_hull_meV_per_atom": 31, "magnetic_order": "ferromagnetic", "kind_of_order_is_decided_in_this_method": false}, "notes_on_the_results": {"notes": ["At Np the calculation gives a quadrupole coupling eQVzz of −9.61 mm/s, from Vzz = −4.91 along c and η = 0, with Vzz in 10²¹ V/m².", "No quadrupole coupling is given as a value, since the f shell may be partly filled, and this calculation can't be relied on for which of its orbitals are filled.", "No hyperfine field is given, since at Np it usually comes mostly from the 5f electrons' orbital moment, which needs spin–orbit coupling.", "The remaining notes are on the crystal's structure and ground state.", "The magnetic order is undecided, since the lowest states are too close to rank with confidence. The spins lie 8.6 Å or more apart and hardly couple, so they would be paramagnetic at all but the lowest temperatures.", "The electrons with a U may settle in several states, and this is the lowest that a search found in this cell."]}, "run_times": {"this_property": ["r²SCAN single point (10 atoms, 25 k-points, spin-polarised): 86 s on 4 vCPUs (Intel Xeon).", "r²SCAN single point (10 atoms, 98 k-points, spin-polarised): 51 s on 16 vCPUs (Intel Xeon).", "r²SCAN single point with electric field gradients (10 atoms, 98 k-points, spin-polarised, 800 eV cutoff): 87 s on 16 vCPUs (Intel Xeon).", "Together these used 43 vCPU-minutes."]}}